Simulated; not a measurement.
{"formula": "Li3Zn2", "space_group": "R-3m", "property": "plasma frequency and Fermi velocity", "method": {"name": "r²SCAN", "program": "The DFT code and BoltzTraP2 26.3.1", "known_error": "In our tests on 28 metals, its plasma frequencies missed the measured ones by 13% in the median and were mostly too high, most of all in the magnets Fe and FeSn, at 1.7 and 2.6 times the measured."}, "notes": ["BoltzTraP2 interpolated the bands from 786 irreducible k-points. The sums over the Fermi surface are at 300 K, without spin–orbit coupling. The plasma frequency is Drude's, unscreened. All electrons are taken to have one mean free path λ, which isn't calculated. Correlations that make electrons heavier are left out."], "structure": {"cell": {"a": 4.335, "c": 13.756}, "sites": [["Li", "3a", 0, 0, 0], ["Li", "6c", 0, 0, 0.4037], ["Zn", "6c", 0, 0, 0.1913]], "relaxed_in": "r²SCAN", "starting_structure": "a calculated one, made by putting other elements into a structure from the Materials Project or the Crystallography Open Database and relaxing it with the learned potential PET-OMat"}, "values": {"plasma_frequency_eV": 6.39, "rms_fermi_velocity_1e5_m_per_s": 8.37, "resistivity_times_mean_free_path_1e-16_ohm_m2": 11.0, "lowest_plasma_frequency_eV": 4.54, "highest_plasma_frequency_eV": 7.14, "resistivity_times_mean_free_path_along_best_axis_1e-16_ohm_m2": 9.32, "resistivity_times_mean_free_path_along_worst_axis_1e-16_ohm_m2": 17.1}, "ground_state": {"method": "r²SCAN", "program": "dft", "energy_above_hull_meV_per_atom": 1, "magnetic_order": "none"}, "notes_on_the_results": {"notes": ["The plasma frequency is 7.14 eV in the ab plane and 4.54 along c, with a root mean square of 6.39. On their own k-mesh, these sums have 0.33 states per eV and atom at the Fermi level.", "The resistivity times λ is 9.32 × 10⁻¹⁶ Ω m² in the ab plane and 17.1 along c, with a harmonic mean of 11.0."]}, "run_times": {"this_property": ["r²SCAN single point with band energies, 4 runs (5 atoms, 675 k-points): from 8 s (bands at 146 k-points) to 12 s (bands at 320 k-points) on 4 vCPUs (Intel Xeon), summing to 41 s.", "r²SCAN single point with band energies (5 atoms, 675 k-points, bands at 786 k-points): 8 s on 16 vCPUs (Intel Xeon).", "BoltzTraP2, band interpolation and Boltzmann transport, 3 runs (5 atoms, 4 bands): from 11 s (280 irreducible k-points) to 16 s (786 irreducible k-points) on 4 vCPUs (Intel Xeon), summing to 42 s.", "Together these used 7.7 vCPU-minutes."]}}